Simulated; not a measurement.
{"formula": "TaSe2", "space_group": "P-3m1", "property": "surface energy and work function", "of": {"face": "(0 0 0 1)", "termination": "Se, with Ta at 1.63 Å beneath it as cut"}, "method": {"name": "r²SCAN+rVV10 on a slab", "program": "dft", "known_error": "In our r²SCAN tests, work functions were 0.2 eV too low on average and up to 0.7 (37 faces of 16 crystals), and five elements' mean surface energies within 21% of measurement; compounds' are untested."}, "notes": ["The surface stress is rough: in our test on one face of a metal, it went from 0.8 to 1.9 N/m with the mesh and the thickness.", "Layers, chains or molecules can stay where the learned potential left them, with forces under the limit, so the outer atoms' moves are unsure.", "The cut breaks no bond between nearest neighbours.", "The slab is bare and stoichiometric. A learned potential (PET-OMat) chose its cut and starting positions, from which r²SCAN+rVV10 relaxed it. A reconstruction may have been missed, and no other thickness was tried.", "The values leave out spin–orbit coupling."], "structure": {"cell": {"a": 3.485, "c": 6.306}, "sites": [["Ta", "1a", 0, 0, 0], ["Se", "2d", "1/3", "2/3", 0.2592]], "relaxed_in": "r²SCAN+rVV10", "starting_structure": "a calculated one from the Materials Project", "slab": {"atoms": 6, "thickness_A": 12.6, "surface_cell": {"a": 3.48, "b": 3.48, "gamma": 120.0}}}, "values": {"surface_energy_J_per_m2": 0.2, "cleavage_energy_meV_per_A2": 25.5, "work_function_eV": 4.83, "tensile_surface_stress_averaged_over_directions_N_per_m": -0.1, "outer_atoms_move_out_from_slab_middle_A": {"Se": 0.01}}, "measured": ["Measured on TaSe2 (P63/mmc): work function 5.5 eV (film, 4 layers, in-situ ultraviolet photoemission)."], "ground_state": {"method": "r²SCAN+rVV10", "program": "dft", "energy_above_hull_meV_per_atom": 28, "magnetic_order": "none"}, "notes_on_the_results": {"notes": ["The remaining notes are on the crystal's structure and ground state.", "The crystal lies 28 meV per atom above another structure of this formula, a measured one (COD 2310532) in space group P6_3/mmc."]}, "run_times": {"this_property": ["The learned potential PET-OMat, first guess at the structure, which DFT may not use (3 atoms): 11 s on 4 vCPUs (Intel Xeon).", "The learned potential PET-OMat, screening and relaxations of candidate slabs (at most 112 atoms, 12 faces): 54 s on 16 vCPUs (AMD EPYC).", "r²SCAN+rVV10 relaxation in a fixed cell (6 atoms, 121 k-points, cell with vacuum, 4 steps): 9 s on 4 vCPUs (AMD EPYC).", "r²SCAN+rVV10 single point, 2 runs: 8 s (6 atoms, 256 k-points, cell with vacuum) and 9 s (3 atoms, 2,816 k-points) on 4 vCPUs (AMD EPYC).", "Together these used 17 vCPU-minutes."]}}